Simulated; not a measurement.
{"material": "amorphous B₈₀Si₂₀ at 2.431 g/cm³", "family": "covalent amorphous films", "design": {"base": "B", "second": "Si", "second_percent": 20, "third": null, "third_percent": 0, "fourth": null, "fourth_percent": 0, "packing": 101}, "nominal_atomic_percent": {"B": 80.0, "Si": 20.0}, "method": "One cell of this glass, which learned potentials quenched from the melt and DFT then relaxed. One cell's values scatter about the glass's. Springs hindered gas molecules from forming while it was hot, and where there is Si they also hinder any O from bonding to C or H. The density is an input. So fast a quench leaves far more dangling bonds than a real film has, and the composition may really crystallise or unmix. VASP then calculated the cells in r²SCAN+rVV10 at one k-point, without spin. A cell counts as relaxed if no force is over 0.15 eV/Å. A learned potential proposes how the ions follow a strain or a field, and directions in which it slides are pinned. That can leave one cell's modulus a fifth too high. The moduli are Voigt's averages, an upper bound. Neighbours are counted within 0.4 Å of the sum of their covalent radii but not across four-membered rings, and their means are over the atoms other than hydrogen. The mean bond length averages each kind of bond's median, and leaves out bonds to hydrogen. The formation energy is from the elements' crystals and molecules, whose runs had their own cutoff and k-meshes, with no correction. The electrons' responses are plain r²SCAN's. The spectrum is of independent electrons on a finer mesh, with the empty bands raised by HSE06's shift. The index is at 633 nm, from ε∞ in a finite field, with that spectrum's dispersion. A defect's absorption can pull a cell's index below √ε∞.", "check_against_measurements": {"summary": "Against measurements on deposited films, at their measured densities, this method's mean error, and its root-mean-square error in a change, were: Young's modulus 15% high and 31% (9 cases, and 4 with no value); index 31% high and 76% (10 cases, and 7 with no value); dielectric constant κ 4% low and 23% (13 cases, and 1 with no value). Over amorphous materials of all sorts, they were 1% high and 2% for 50 bond lengths, and 1% high and 13% for 53 coordination numbers. The index did no better than predicting no change. No formation energy or thermal conductivity was compared.", "properties": {"Young's modulus": {"bar": "missed, with an error in a change of 31%, against a bar of 22% and 143% for predicting no change", "least_change_taken_as_resolved": "37%"}, "dielectric constant κ": {"bar": "missed, with an error in a change of 23%, against a bar of 15% and 40% for predicting no change", "least_change_taken_as_resolved": "27%"}, "mean bond length": {"bar": "missed, with an error in a change of 2.7% among films, against a bar of 2% and 22% for predicting no change", "least_change_taken_as_resolved": "4%"}, "mean coordination number": {"bar": "missed, with an error in a change of 13% (15% among films), against a bar of 10% and 69% for predicting no change", "least_change_taken_as_resolved": "17%"}}, "failed": {"refractive index": "an error in a change of 76%, against a bar of 3.5% and 18% for predicting no change"}}, "atoms_in_the_cell": {"B": 80, "Si": 20}, "density_g_per_cm3": 2.431, "youngs_modulus_gpa": 264.336, "mean_coordination": 5.58, "mean_bond_length_angstrom": 1.894, "formation_energy_ev_per_atom": 0.291, "pressure_gpa": -4.737, "bulk_modulus_gpa": 144.431, "shear_modulus_gpa": 110.604, "failures": [], "structure_from_the_learned_potential": {"cubic_cell_side_angstrom": 9.914, "positions_angstrom": {"B": [[4.249, 4.533, 4.168], [6.702, 6.14, 3.268], [1.032, 2.383, 4.142], [0.246, 0.886, 3.338], [3.988, 0.068, 9.651], [1.795, 9.052, 7.246], [0.21, 8.074, 0.361], [4.684, 8.274, 6.856], [8.065, 0.077, 6.403], [8.977, 3.189, 6.319], [6.127, 7.675, 7.582], [7.78, 9.194, 4.856], [5.48, 8.204, 1.582], [4.484, 1.104, 1.185], [3.029, 6.18, 8.209], [2.512, 6.309, 2.272], [4.004, 9.799, 4.53], [3.78, 1.043, 5.797], [6.775, 2.182, 9.602], [3.65, 7.219, 5.732], [8.497, 1.377, 2.674], [5.195, 2.594, 0.621], [8.658, 9.662, 3.409], [9.561, 3.625, 4.624], [3.084, 7.736, 7.344], [0.167, 1.353, 8.941], [0.16, 9.763, 9.858], [6.915, 7.068, 1.625], [1.27, 0.263, 8.402], [7.927, 3.097, 3.522], [2.39, 6.294, 6.521], [8.969, 4.27, 7.678], [9.868, 7.144, 8.609], [9.694, 6.187, 2.523], [5.518, 9.56, 0.536], [2.769, 1.062, 0.699], [3.47, 2.427, 1.607], [5.346, 6.619, 2.247], [0.899, 0.986, 5.131], [1.113, 5.585, 1.454], [0.892, 7.259, 1.745], [9.152, 5.542, 8.821], [5.403, 5.026, 2.988], [2.277, 0.098, 5.535], [2.292, 2.741, 0.397], [0.767, 6.698, 5.808], [3.854, 7.4, 1.593], [3.271, 4.781, 7.041], [4.477, 5.258, 8.45], [7.64, 3.475, 5.212], [1.962, 1.815, 8.885], [8.073, 5.904, 2.255], [6.662, 2.108, 4.687], [0.884, 8.582, 5.687], [0.369, 4.237, 8.716], [5.083, 9.807, 5.935], [6.885, 6.282, 6.724], [3.574, 5.57, 5.397], [0.918, 7.577, 7.206], [7.102, 4.461, 2.851], [5.354, 1.199, 9.57], [6.587, 4.708, 5.888], [5.87, 4.759, 7.362], [7.519, 1.952, 6.303], [2.336, 8.049, 2.416], [2.662, 5.195, 3.702], [4.542, 7.251, 8.587], [6.658, 0.533, 5.527], [9.618, 2.674, 3.032], [6.032, 6.174, 8.379], [4.72, 4.434, 5.939], [9.038, 8.514, 9.185], [0.713, 2.858, 9.528], [4.805, 8.282, 5.095], [0.684, 2.661, 5.841], [4.058, 5.594, 1.751], [9.493, 9.598, 5.186], [7.035, 0.579, 3.689], [6.834, 0.406, 9.586], [4.38, 8.256, 0.094]], "Si": [[0.567, 5.455, 4.238], [3.995, 4.188, 0.27], [2.612, 8.285, 4.344], [5.243, 0.031, 2.822], [0.624, 3.686, 1.453], [7.455, 9.092, 8.146], [1.364, 5.868, 9.39], [8.711, 8.033, 2.016], [1.463, 9.838, 1.774], [6.67, 3.827, 1.018], [4.704, 2.636, 5.059], [7.372, 5.751, 9.877], [1.863, 3.353, 7.403], [8.916, 6.191, 6.867], [7.165, 3.183, 7.857], [8.452, 1.097, 0.629], [6.636, 7.409, 4.903], [9.587, 1.216, 6.89], [2.85, 3.088, 3.411], [3.585, 0.145, 7.569]]}}, "structure_relaxed_by_dft": {"cubic_cell_side_angstrom": 9.914, "positions_angstrom": {"B": [[4.273, 4.529, 4.123], [6.712, 6.131, 3.263], [1.036, 2.351, 4.125], [0.27, 0.899, 3.318], [3.988, 0.087, 9.625], [1.798, 9.073, 7.241], [0.249, 7.99, 0.298], [4.678, 8.282, 6.857], [8.074, 0.073, 6.394], [8.995, 3.231, 6.297], [6.096, 7.689, 7.615], [7.801, 9.174, 4.846], [5.472, 8.182, 1.593], [4.438, 1.101, 1.21], [3.031, 6.174, 8.215], [2.488, 6.356, 2.233], [4.008, 9.813, 4.547], [3.804, 1.079, 5.795], [6.706, 2.214, 9.591], [3.637, 7.239, 5.751], [8.479, 1.389, 2.687], [5.159, 2.602, 0.641], [8.69, 9.673, 3.406], [9.615, 3.623, 4.608], [3.05, 7.706, 7.358], [0.1, 1.311, 8.994], [0.133, 9.716, 0.026], [6.964, 7.075, 1.612], [1.251, 0.28, 8.391], [7.939, 3.097, 3.555], [2.406, 6.283, 6.506], [8.935, 4.232, 7.68], [9.877, 7.128, 8.59], [9.714, 6.145, 2.527], [5.538, 9.539, 0.536], [2.741, 1.064, 0.669], [3.437, 2.431, 1.602], [5.373, 6.604, 2.242], [0.937, 0.991, 5.133], [1.14, 5.584, 1.441], [0.872, 7.243, 1.768], [9.137, 5.502, 8.817], [5.442, 5.007, 2.941], [2.305, 0.112, 5.572], [2.251, 2.742, 0.424], [0.733, 6.641, 5.835], [3.855, 7.398, 1.604], [3.308, 4.766, 7.047], [4.471, 5.251, 8.465], [7.645, 3.498, 5.229], [1.881, 1.812, 8.937], [8.084, 5.868, 2.263], [6.684, 2.12, 4.663], [0.911, 8.586, 5.667], [0.378, 4.2, 8.668], [5.111, 9.795, 5.934], [6.887, 6.297, 6.705], [3.574, 5.561, 5.376], [0.934, 7.576, 7.2], [7.161, 4.458, 2.845], [5.348, 1.199, 9.612], [6.561, 4.78, 5.854], [5.853, 4.752, 7.368], [7.524, 1.965, 6.329], [2.328, 8.084, 2.414], [2.69, 5.173, 3.624], [4.541, 7.246, 8.579], [6.682, 0.556, 5.516], [9.625, 2.681, 3.03], [6.032, 6.182, 8.378], [4.743, 4.451, 5.913], [9.042, 8.489, 9.159], [0.607, 2.836, 9.588], [4.796, 8.258, 5.085], [0.695, 2.646, 5.847], [3.998, 5.549, 1.89], [9.488, 9.571, 5.206], [7.056, 0.591, 3.671], [6.838, 0.445, 9.598], [4.4, 8.253, 0.09]], "Si": [[0.64, 5.432, 4.228], [3.95, 4.22, 0.305], [2.62, 8.328, 4.346], [5.282, 0.014, 2.786], [0.58, 3.715, 1.467], [7.456, 9.097, 8.168], [1.348, 5.839, 9.36], [8.754, 7.999, 2.041], [1.427, 9.871, 1.74], [6.646, 3.878, 1.022], [4.722, 2.647, 4.962], [7.363, 5.756, 9.838], [1.836, 3.39, 7.414], [8.905, 6.168, 6.911], [7.129, 3.181, 7.892], [8.488, 1.167, 0.616], [6.641, 7.399, 4.871], [9.583, 1.237, 6.888], [2.835, 3.088, 3.397], [3.628, 0.142, 7.568]]}}, "run_times": ["melt and quenches on learned NEPs in LAMMPS, and an anneal on PET-MAD-S 1.6, 6 runs (100 atoms): 4,742 to 6,138 s each on 4 vCPUs (AMD EPYC).", "r²SCAN+rVV10 relaxation in VASP, 6 runs (100 atoms): 337 to 1,178 s each on 16 vCPUs (AMD EPYC, Intel Xeon).", "r²SCAN response to a field in VASP, 4 runs (100 atoms): 738 to 1,276 s each on 16 vCPUs (AMD EPYC, Intel Xeon).", "r²SCAN+rVV10 force constants in VASP, 3 runs (100 atoms): 513 to 812 s each on 16 vCPUs (AMD EPYC).", "r²SCAN+rVV10 elastic constants in VASP, 5 runs (100 atoms): 393 to 1,053 s each on 16 vCPUs (AMD EPYC, Intel Xeon).", "HSE06 levels in VASP, 4 runs (100 atoms): 52 to 67 s each on 16 vCPUs (AMD EPYC).", "r²SCAN optical spectrum in VASP, 4 runs (100 atoms): 163 to 267 s each on 16 vCPUs (AMD EPYC, Intel Xeon).", "r²SCAN+rVV10 force constants in VASP, with no result: 234 s on 16 vCPUs (Intel Xeon).", "r²SCAN+rVV10 elastic constants in VASP, with no result: 323 s on 16 vCPUs (Intel Xeon)."]}